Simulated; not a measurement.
{"formula": "RbK2VF5", "space_group": "Immm", "property": "refractive index and optical absorption", "method": {"name": "r²SCAN+U by independent particles, moved to HSE06's gap, without excitons, local fields, phonons or spin–orbit coupling", "program": "dft", "known_error": "We have no test on magnets, and in our tests on 54 other crystals with direct gaps over 1.2 eV, it missed the refractive index measured below the gap by 3% on average."}, "notes": ["In a magnet one shift for all transitions is crude, and those within an ion's own shell, which colour many such crystals, are missing.", "The onsets share the error of HSE06's gap. In our tests on 44 magnetic insulators of 3d metals, HSE06 missed the measured gap, mostly an edge of absorption, by 0.7 eV on average, and was usually too wide.", "The remaining notes are on the crystal's structure and ground state.", "In our tests on five chlorides and bromides, the gap in r²SCAN with a U was up to 1.5 eV too narrow. We have tested no fluoride, whose gap may be several eV too narrow.", "r²SCAN+U can choose the wrong magnetic order, or give one to a crystal that really has none."], "values": {"refractive_index_at_long_wavelengths": 1.46, "electronic_permittivity": 2.13, "refractive_index_at_589_nm": 1.47, "refractive_index_at_589_nm_by_polarisation": {"along a": 1.47, "along b": 1.46, "along c": 1.47}, "birefringence_at_long_wavelengths": 0.009, "birefringence_at_589_nm": 0.011, "abbe_number": 69, "onset_of_direct_absorption_at_1_per_μm_eV": 4.46, "onset_above_band_gap_eV": 1.62, "onset_of_direct_absorption_at_10_per_μm_eV": 8.33, "direct_absorption_at_589_nm_per_μm": 0, "efficiency_of_an_ideal_solar_cell_0.5_μm_thick_by_direct_absorption_percent": 0.2}, "structure": {"cell": {"a": 4.107, "b": 6.143, "c": 12.316}, "sites": [["Rb", "2a", 0, 0, 0], ["K", "4j", 0.5, 0, 0.2866], ["V", "2c", 0.5, 0.5, 0], ["F", "2d", 0.5, 0, 0.5], ["F", "8l", 0, 0.2335, 0.3761]], "relaxed_in": "r²SCAN+U (U = 1 eV on V)", "starting_structure": "a calculated one from the Alexandria database"}, "ground_state": {"method": "r²SCAN+U", "program": "dft", "energy_above_hull_meV_per_atom": 6, "magnetic_order": "antiferromagnetic"}, "notes_on_the_results": {"notes": ["Every transition is moved up by 0.89 eV, which makes the least direct gap 2.86 eV, as in HSE06. The band gap in HSE06 is 2.84 eV, and without phonons nothing is absorbed between the two.", "The transition across r²SCAN+U's least direct gap is forbidden or nearly so: its Kane energy 2|p|²/m is under 0.01 eV. No transition at that point up to 3.0 eV higher has a mean Kane energy of 1 eV.", "Direct absorption that is under 1 per μm, but can still matter in a thick piece, begins at the least direct gap of 2.86 eV.", "Some polarisation reaches 1 per μm at 4.33 eV, and each has done so by 5.23 eV. But they don't all reach it at once until 6.32 eV. By axis, it is first reached at 5.23 eV along a, 4.49 eV along b and 4.33 eV along c.", "Up to 10 eV, the mean ε₂, smoothed by 0.1 eV, has a peak of 0.27 at 5.9 eV.", "The mean indices, the absorption, its onsets and the efficiency are from n and k averaged over the three principal polarisations, whose permittivities are the eigenvalues of the complex tensor. The electronic permittivity is the mean of those eigenvalues in the static limit, and so needn't be the mean index squared.", "Sunlight (AM1.5G) offers 2.8 mA/cm² above the band gap of 2.84 eV, of which a film 500 nm thick on a mirror, with no reflection at its front, absorbs 0.1. With only the radiative loss of a perfect absorber with that gap, a film's efficiency would be 0.2%."]}, "run_times": {"this_property": ["HSE06 single point with band energies (18 atoms, 3×3×3 k-mesh, bands at 5 k-points, spin-polarised): 34 s on 16 vCPUs (Intel Xeon).", "r²SCAN+U single point with independent-particle optics (18 atoms, 150 k-points, 148 bands, k·p interpolation between the k-points, spin-polarised): 74 s on 16 vCPUs (Intel Xeon).", "r²SCAN+U single point with independent-particle optics (18 atoms, 150 k-points, 1 k-point for the optics, 38 empty bands, spin-polarised): 41 s on 16 vCPUs (Intel Xeon).", "Together these used 40 vCPU-minutes."]}}